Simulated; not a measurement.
{"material": "amorphous SiO₂/largely crystalline HfO₂ with an oxide layer of 75% Nb and 25% Mo", "family": "dipole layers between amorphous silica and largely crystalline hafnia", "design": {"dopant": "Mo", "codopant": "Nb", "share": 75}, "added_cations_1e14_per_cm2": {"Mo": 1.81, "Nb": 5.44}, "method": "Learned potentials made this structure. NEP89 quenched the two films, and PET-MAD relaxed them, and then, with every mass set to 25 u, melted the middle of the stack at 5000 K, held it at 3200 K for 4.5 ps, cooled it to 1400 K in 9 ps and then to 100 K, and relaxed it. r²SCAN at 500 eV (PAW, Γ point, dipole correction) then relaxed it for up to 12 steps, towards 0.12 eV/Å. Atoms tagged 0 stayed where the potentials put them, and those tagged 2 moved as one body. The undoped stacks' and crystalline oxides' values were calculated beforehand in the DFT code, with the same PAW files. A threshold shift is the vacuum step of a blank, which is the same stack with a layer of HfO₂, less this stack's.", "check_against_measurements": "This method missed its check: for six elements, differences between mean shifts were 0.32 V off, where 0.25 was allowed and predicting no change gives 0.44. That supports a large change's direction, and not its size. The other quantities are unchecked. No measured shift was compared for Mo. No measured shift was compared for Nb.", "limits": "There is no silicon channel, gate metal or fixed charge, and the layer was put at the interface by hand. The potentials have no explicit long-range electrostatics. PET-MAD's energies favour large dipoles more than r²SCAN's do, so it probably exaggerates differences between layers. The slab's free faces can set its gap. The melt's height is fixed by an assumed volume for each oxide, which the added thickness mostly repeats.", "note": "This is one small glass. Its step scatters from glass to glass by 0.6 to 1.2 V, depending on the layer, so only the mean of many is a prediction. A state's shares are as the DFT code divides it among the atoms, and another division would give other shares.", "zero_of_the_shifts": "The blank only adds HfO₂ to HfO₂, which should shift nothing, yet its vacuum step lies 0.26 ± 0.05 V from that of the stack with no layer, for an unknown cause. So the zero of these shifts is unsure by about that much, and those from the blank were mostly more negative than the measured ones. This layer's mean shift is negative from the blank and positive from the stack with no layer, so the calculation doesn't show which way it moves a threshold.", "threshold_shift_of_all_cells_V": {"mean": -0.178, "standard_error": 0.065, "cells": 124, "mean_from_the_stack_with_no_layer": 0.084}, "r2SCAN": {"vacuum_step_hafnia_less_silica_eV": -1.597, "slab_gap_eV": 3.088, "highest_filled_state_shares": {"O": 0.95, "Si": 0.0, "Hf": 0.05, "Nb": 0.0, "Mo": 0.0}, "lowest_empty_state_shares": {"O": 0.35, "Si": 0.0, "Hf": 0.02, "Nb": 0.23, "Mo": 0.4}, "threshold_shift_V": 0.208, "largest_force_left_eV_per_angstrom": 0.104, "dopants": {"Mo": {"effective_coordination_number": 4.05, "oxygen_bond_angstrom": 1.798, "share_of_its_oxygens_on_Si": 0.0, "share_of_its_oxygens_on_Hf": 0.33}, "Nb": {"effective_coordination_number": 4.71, "oxygen_bond_angstrom": 1.925, "share_of_its_oxygens_on_Si": 0.04, "share_of_its_oxygens_on_Hf": 0.56}}, "Si_O_Si_bridges": 47, "oxygens_on_one_Si": 2, "O_O_bonds": 0}, "structure_from_the_learned_potentials": {"cell_angstrom": [10.5, 10.5, 30.0], "elements": "O O O Si O O Si Si O O O O O O Si O O Si Si O O O Si O O Si Si Si Si O O O Si Si O O O O O O O O O Si O Si O O O O O O Si Si Si O Si O Si O Si O O Si O Si Si O O O O O O O Hf O O O Hf O O O Hf O O O O Hf Hf Hf O Hf Hf Hf O Hf Hf O Hf O Hf Hf O O O Hf Hf O O O O O Hf O O O Hf O O O Hf Hf O Hf O Hf Hf O O O O O O O O O Hf O O O O O O O Nb O O O O Nb O O Nb Mo O O O O O Nb Nb O O O Mo O O O Nb O O O O", "tags": "00101011101100111000011000001111010101111000110011001100011111110000110021212221121112122211212111211121221221111212221222212111111222112222121211111111111111111111111111111", "positions_angstrom": [[1.993, 1.491, 8.845], [4.124, 2.274, 7.448], [1.946, 8.819, 12.22], [9.264, 4.665, 5.924], [8.69, 9.112, 10.128], [5.684, 2.677, 5.417], [4.954, 10.221, 9.522], [3.532, 3.763, 11.336], [8.886, 3.546, 9.669], [8.797, 4.752, 7.479], [7.228, 7.98, 12.021], [0.781, 5.711, 9.662], [2.145, 7.383, 7.908], [10.11, 0.345, 8.601], [6.19, 5.084, 10.617], [9.795, 8.888, 12.365], [3.469, 3.37, 9.771], [0.971, 0.713, 7.838], [4.201, 2.12, 5.843], [4.209, 0.537, 5.48], [8.827, 8.846, 5.934], [3.392, 2.587, 12.409], [8.706, 10.362, 9.128], [0.707, 1.694, 6.555], [6.186, 9.282, 5.913], [2.077, 8.446, 6.676], [9.853, 7.606, 6.244], [4.667, 9.713, 6.301], [3.267, 1.528, 13.615], [4.556, 8.333, 12.09], [4.164, 6.502, 19.104], [6.527, 4.487, 9.13], [0.854, 7.152, 8.873], [8.611, 3.83, 11.24], [7.365, 2.613, 7.548], [5.039, 4.336, 11.473], [4.688, 10.034, 7.89], [3.551, 9.993, 10.337], [0.492, 6.602, 12.116], [0.745, 8.252, 10.062], [3.526, 0.108, 12.947], [10.065, 7.369, 7.87], [2.804, 2.816, 5.27], [7.881, 3.848, 8.465], [5.687, 1.027, 10.318], [7.155, 1.224, 11.092], [1.689, 9.894, 7.28], [1.978, 3.761, 7.546], [10.128, 4.185, 11.722], [5.636, 6.568, 10.434], [3.549, 8.567, 6.0], [7.71, 10.076, 7.937], [3.383, 9.442, 11.878], [0.784, 5.262, 11.255], [2.926, 2.761, 8.415], [8.186, 3.61, 5.251], [1.425, 3.113, 6.161], [5.944, 9.015, 9.941], [8.33, 9.133, 11.713], [7.553, 0.016, 12.118], [5.834, 7.968, 11.17], [8.195, 1.15, 9.891], [4.48, 1.669, 14.709], [0.595, 8.156, 11.689], [9.304, 6.249, 5.507], [7.235, 2.443, 5.925], [7.643, 9.903, 6.326], [7.726, 0.898, 5.635], [7.612, 5.102, 11.416], [2.277, 4.751, 11.608], [0.268, 4.088, 5.591], [0.856, 7.983, 5.692], [8.362, 4.805, 24.697], [1.739, 1.346, 20.869], [1.818, 3.052, 24.321], [6.945, 4.772, 20.755], [8.36, 1.305, 24.692], [0.346, 10.053, 22.935], [9.733, 8.302, 23.222], [4.242, 1.136, 20.914], [8.729, 8.862, 18.668], [0.344, 3.054, 22.933], [0.253, 1.462, 19.396], [1.91, 1.747, 14.464], [9.483, 4.796, 21.068], [3.069, 10.06, 22.737], [4.191, 8.349, 21.045], [1.818, 10.053, 24.323], [1.819, 6.551, 24.316], [7.069, 6.552, 24.324], [8.364, 5.188, 14.569], [2.808, 3.107, 20.646], [4.485, 8.305, 23.219], [2.619, 9.968, 20.706], [3.113, 8.305, 24.689], [7.988, 10.081, 20.437], [8.03, 6.582, 20.587], [5.482, 8.576, 17.198], [7.065, 3.052, 24.321], [3.211, 3.33, 16.449], [8.109, 3.08, 20.654], [0.283, 4.83, 19.354], [0.67, 1.304, 24.749], [5.667, 9.545, 14.592], [3.113, 4.802, 24.687], [9.732, 1.303, 23.221], [5.38, 8.234, 19.349], [5.921, 8.306, 24.749], [5.594, 3.052, 22.931], [5.929, 6.798, 14.941], [9.504, 1.311, 21.048], [6.201, 10.171, 19.231], [1.332, 2.703, 16.079], [3.071, 6.554, 22.733], [2.86, 9.454, 15.877], [5.597, 6.554, 22.934], [4.48, 1.302, 23.221], [0.672, 4.806, 24.747], [1.647, 8.2, 21.009], [8.32, 10.053, 22.738], [7.068, 10.053, 24.321], [9.73, 4.803, 23.222], [8.363, 8.303, 24.695], [5.469, 4.89, 19.305], [0.672, 8.3, 24.747], [2.847, 6.508, 20.641], [0.205, 8.081, 19.534], [1.446, 6.528, 19.11], [3.39, 9.469, 18.827], [6.923, 1.956, 16.343], [4.231, 4.869, 21.096], [8.319, 6.553, 22.739], [0.347, 6.552, 22.927], [5.92, 4.803, 24.746], [6.949, 1.346, 20.883], [1.687, 4.8, 20.9], [4.484, 4.803, 23.217], [5.919, 1.302, 24.747], [3.066, 3.048, 22.734], [3.111, 1.304, 24.697], [8.796, 0.853, 18.595], [8.316, 3.056, 22.737], [0.485, 4.182, 14.673], [5.599, 10.054, 22.928], [8.374, 2.309, 17.363], [8.317, 4.315, 16.786], [0.514, 8.562, 17.403], [4.293, 3.139, 19.31], [6.62, 6.613, 19.102], [6.734, 5.155, 15.699], [9.426, 6.442, 19.064], [7.705, 6.914, 16.737], [9.043, 8.142, 16.966], [9.86, 5.08, 15.672], [4.833, 1.337, 17.619], [1.454, 1.052, 17.39], [6.906, 8.367, 20.804], [5.642, 4.555, 17.213], [7.636, 2.614, 11.813], [4.932, 2.653, 16.204], [2.092, 9.751, 17.371], [9.836, 2.121, 16.278], [6.793, 2.908, 18.964], [0.362, 4.519, 17.173], [6.317, 8.452, 15.667], [9.411, 3.21, 19.061], [5.824, 3.905, 14.782], [8.109, 9.264, 15.8], [5.486, 1.472, 19.43], [0.864, 10.019, 19.471], [9.41, 8.319, 21.083], [10.184, 6.819, 15.76], [1.44, 3.097, 19.093]]}, "structure_after_r2SCAN": {"cell_angstrom": [10.5, 10.5, 30.0], "elements": "O O O Si O O Si Si O O O O O O Si O O Si Si O O O Si O O Si Si Si Si O O O Si Si O O O O O O O O O Si O Si O O O O O O Si Si Si O Si O Si O Si O O Si O Si Si O O O O O O O Hf O O O Hf O O O Hf O O O O Hf Hf Hf O Hf Hf Hf O Hf Hf O Hf O Hf Hf O O O Hf Hf O O O O O Hf O O O Hf O O O Hf Hf O Hf O Hf Hf O O O O O O O O O Hf O O O O O O O Nb O O O O Nb O O Nb Mo O O O O O Nb Nb O O O Mo O O O Nb O O O O", "tags": "00101011101100111000011000001111010101111000110011001100011111110000110021212221121112122211212111211121221221111212221222212111111222112222121211111111111111111111111111111", "positions_angstrom": [[1.993, 1.491, 8.845], [4.124, 2.274, 7.448], [1.965, 8.892, 12.233], [9.264, 4.665, 5.924], [8.707, 9.122, 10.121], [5.684, 2.677, 5.417], [4.968, 10.257, 9.519], [3.574, 3.791, 11.294], [8.894, 3.557, 9.668], [8.797, 4.752, 7.479], [7.247, 8.013, 12.025], [0.786, 5.719, 9.671], [2.145, 7.383, 7.908], [10.11, 0.345, 8.601], [6.22, 5.131, 10.599], [9.817, 8.892, 12.363], [3.502, 3.412, 9.733], [0.971, 0.713, 7.838], [4.201, 2.12, 5.843], [4.209, 0.537, 5.48], [8.827, 8.846, 5.934], [3.515, 2.556, 12.296], [8.706, 10.372, 9.121], [0.707, 1.694, 6.555], [6.186, 9.282, 5.913], [2.077, 8.446, 6.676], [9.853, 7.606, 6.244], [4.667, 9.713, 6.301], [3.517, 1.592, 13.582], [4.564, 8.331, 12.075], [4.658, 6.766, 18.953], [6.538, 4.499, 9.127], [0.854, 7.152, 8.873], [8.629, 3.855, 11.235], [7.365, 2.613, 7.548], [5.053, 4.418, 11.456], [4.688, 10.034, 7.89], [3.577, 10.036, 10.356], [0.57, 6.626, 12.126], [0.769, 8.258, 10.063], [3.653, 0.12, 12.988], [10.065, 7.369, 7.87], [2.804, 2.816, 5.27], [7.881, 3.848, 8.465], [5.703, 1.066, 10.311], [7.173, 1.253, 11.083], [1.689, 9.894, 7.28], [1.978, 3.761, 7.546], [10.142, 4.215, 11.728], [5.693, 6.619, 10.389], [3.549, 8.567, 6.0], [7.71, 10.076, 7.937], [3.423, 9.482, 11.896], [0.812, 5.275, 11.261], [2.926, 2.761, 8.415], [8.186, 3.61, 5.251], [1.425, 3.113, 6.161], [5.967, 9.068, 9.956], [8.357, 9.153, 11.702], [7.598, 0.045, 12.098], [5.858, 8.001, 11.164], [8.202, 1.166, 9.875], [4.842, 1.835, 14.532], [0.637, 8.183, 11.688], [9.304, 6.249, 5.507], [7.235, 2.443, 5.925], [7.643, 9.903, 6.326], [7.726, 0.898, 5.635], [7.639, 5.135, 11.4], [2.294, 4.732, 11.607], [0.268, 4.088, 5.591], [0.856, 7.983, 5.692], [8.867, 5.064, 24.548], [2.227, 1.627, 20.722], [2.323, 3.311, 24.172], [7.44, 5.024, 20.597], [8.865, 1.565, 24.543], [0.852, 10.312, 22.786], [10.238, 8.562, 23.073], [4.737, 1.376, 20.755], [9.202, 9.108, 18.496], [0.85, 3.314, 22.784], [0.758, 1.726, 19.256], [2.246, 1.918, 14.512], [9.979, 5.058, 20.92], [3.574, 10.319, 22.588], [4.682, 8.608, 20.897], [2.324, 10.312, 24.174], [2.324, 6.811, 24.167], [7.574, 6.812, 24.175], [8.816, 5.42, 14.423], [3.304, 3.378, 20.497], [4.99, 8.564, 23.07], [3.099, 10.23, 20.572], [3.618, 8.564, 24.54], [8.482, 10.35, 20.294], [8.52, 6.85, 20.44], [5.926, 8.801, 17.07], [7.571, 3.311, 24.172], [3.711, 3.577, 16.283], [8.605, 3.335, 20.514], [0.768, 5.096, 19.212], [1.175, 1.563, 24.6], [6.003, 9.682, 14.459], [3.618, 5.061, 24.538], [10.238, 1.562, 23.072], [5.875, 8.501, 19.206], [6.427, 8.566, 24.6], [6.1, 3.311, 22.782], [6.317, 6.976, 14.868], [9.997, 1.566, 20.91], [6.706, 10.431, 19.067], [1.795, 3.007, 16.072], [3.576, 6.814, 22.584], [3.353, 9.798, 15.764], [6.102, 6.814, 22.786], [4.985, 1.561, 23.072], [1.177, 5.065, 24.598], [2.136, 8.456, 20.867], [8.826, 10.312, 22.589], [7.573, 10.312, 24.172], [10.236, 5.063, 23.073], [8.868, 8.562, 24.546], [5.962, 5.157, 19.154], [1.177, 8.56, 24.598], [3.343, 6.776, 20.492], [0.703, 8.341, 19.38], [1.942, 6.788, 18.966], [3.869, 9.744, 18.698], [7.397, 2.196, 16.202], [4.725, 5.134, 20.942], [8.824, 6.812, 22.59], [0.852, 6.812, 22.778], [6.426, 5.062, 24.597], [7.429, 1.605, 20.743], [2.179, 5.059, 20.754], [4.989, 5.062, 23.068], [6.424, 1.562, 24.598], [3.571, 3.308, 22.585], [3.617, 1.564, 24.548], [9.275, 1.101, 18.482], [8.822, 3.316, 22.588], [0.943, 4.426, 14.567], [6.104, 10.313, 22.779], [8.826, 2.554, 17.252], [8.786, 4.578, 16.664], [0.987, 8.828, 17.255], [4.802, 3.396, 19.184], [7.116, 6.876, 18.96], [7.186, 5.368, 15.566], [9.912, 6.707, 18.916], [8.169, 7.145, 16.579], [9.506, 8.383, 16.804], [10.302, 5.328, 15.532], [5.306, 1.594, 17.47], [1.906, 1.318, 17.315], [7.4, 8.636, 20.658], [6.12, 4.76, 17.072], [7.662, 2.639, 11.81], [5.398, 2.846, 15.986], [2.56, 10.018, 17.251], [10.301, 2.395, 16.194], [7.3, 3.149, 18.817], [0.827, 4.807, 17.053], [6.751, 8.653, 15.536], [9.911, 3.458, 18.933], [6.31, 4.086, 14.63], [8.5, 9.5, 15.665], [5.976, 1.724, 19.276], [1.346, 10.278, 19.345], [9.903, 8.58, 20.926], [10.64, 7.072, 15.612], [1.953, 3.372, 18.91]]}, "run_times": ["melt and quench of 2 cells with the learned potential PET-MAD, 64 runs (173 atoms): 2,499 to 8,274 s each on 4 vCPUs (AMD EPYC, Intel Xeon).", "r²SCAN relaxation, 127 runs (173 atoms): 129 to 1,338 s each on 16 vCPUs (AMD EPYC, Intel Xeon).", "HSE06 single point, 4 runs (173 atoms): 445 to 1,099 s each on 16 vCPUs (AMD EPYC, Intel Xeon)."]}